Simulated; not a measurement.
{"formula": "K2CaCuCl5", "space_group": "Cmc2_1", "property": "electric field gradients and quadrupole couplings", "method": {"name": "r²SCAN+rVV10", "program": "dft", "known_error": "In our tests on 74 crystals, 83 quadrupole couplings of various elements lay typically 10% from the measured ones, and within 25% four times in five, though small ones can be far off."}, "notes": ["The gradients are for atoms at rest. Vzz is the tensor's principal value of largest size. A coupling is the size of eQVzz/h, for the isotope's tabulated quadrupole moment Q (Stone, IAEA, INDC(NDS)-0833, 2021). A site's number counts its element's sites in the structure's order.", "The remaining notes are on the crystal's structure and ground state.", "r²SCAN binds monovalent Cu in halides too weakly against divalent Cu and the metal, by 0.3 to 0.5 eV for each Cu atom in our tests against measurement. So it makes the real CuCl, CuBr and CuI unstable, and halides with less Cu too stable.", "r²SCAN+rVV10 puts Cu's and Ag's filled d levels too high, so such a compound's gap is typically 1 to 2 eV too narrow, and can close."], "caution": "Some of these results are doubtful; see the notes after them.", "values": {"sites": {"K1": {"Vzz_1e21_V_per_m2": -1.13, "asymmetry": 0.82, "isotope": "39K", "quadrupole_coupling_size_MHz": 1.65, "highest_NQR_line_MHz": 0.912}, "K2": {"Vzz_1e21_V_per_m2": 0.86, "asymmetry": 0.23, "isotope": "39K", "quadrupole_coupling_size_MHz": 1.26, "highest_NQR_line_MHz": 0.636}, "Ca": {"Vzz_1e21_V_per_m2": 0.79, "asymmetry": 0.09, "isotope": "43Ca", "quadrupole_coupling_size_MHz": 0.778, "highest_NQR_line_MHz": 0.167}, "Cu": {"Vzz_1e21_V_per_m2": 8.85, "asymmetry": 0.24, "Vzz_axis": "at 87° to its shortest bond (to Cl)", "isotope": "63Cu", "quadrupole_coupling_size_MHz": 47.1, "highest_NQR_line_MHz": 23.8}, "Cl1": {"Vzz_1e21_V_per_m2": 8.26, "asymmetry": 0.11, "isotope": "35Cl", "quadrupole_coupling_size_MHz": 16.3, "highest_NQR_line_MHz": 8.18}, "Cl2": {"Vzz_1e21_V_per_m2": -2.98, "asymmetry": 0.47, "isotope": "35Cl", "quadrupole_coupling_size_MHz": 5.89, "highest_NQR_line_MHz": 3.05}, "Cl3": {"Vzz_1e21_V_per_m2": -1.7, "asymmetry": 0.58, "isotope": "35Cl", "quadrupole_coupling_size_MHz": 3.36, "highest_NQR_line_MHz": 1.77}, "Cl4": {"Vzz_1e21_V_per_m2": 1.88, "asymmetry": 0.96, "isotope": "35Cl", "quadrupole_coupling_size_MHz": 3.71, "highest_NQR_line_MHz": 2.12}, "Cl5": {"Vzz_1e21_V_per_m2": 7.4, "asymmetry": 0.19, "isotope": "35Cl", "quadrupole_coupling_size_MHz": 14.6, "highest_NQR_line_MHz": 7.35}}}, "structure": {"cell": {"a": 4.026, "b": 17.697, "c": 12.688}, "sites": [["K", "4a", 0, 0.1127, 0], ["K", "4a", 0, 0.1266, 0.3657], ["Ca", "4a", 0, 0.1996, 0.6744], ["Cu", "4a", 0, 0.4671, 0.2437], ["Cl", "4a", 0, 0.0438, 0.6599], ["Cl", "4a", 0, 0.2958, 0.0291], ["Cl", "4a", 0, 0.3077, 0.3208], ["Cl", "4a", 0, 0.3513, 0.6811], ["Cl", "4a", 0, 0.5023, 0.4129]], "relaxed_in": "r²SCAN+rVV10", "starting_structure": "a calculated one from the Alexandria database"}, "ground_state": {"method": "r²SCAN+rVV10", "program": "dft", "energy_above_hull_meV_per_atom": 11, "magnetic_order": "none"}, "notes_on_the_results": {"notes": ["By Löwdin's projections, Cu's d orbitals hold 9.89 electrons, and dxy + dx²−y² − (dxz + dyz)/2 − dz² is 0.00, with z along the axis of Vzz. These counts move charge from anions to cations, so they compare only between sites with like neighbours, and to about 0.03 electron. A positive imbalance makes Vzz more positive, but uneven p orbitals, which aren't counted, often outweigh it.", "Where the asymmetry is near 1, Vzz's sign and axis say little."]}, "run_times": {"this_property": ["r²SCAN+rVV10 single point with electric field gradients (18 atoms, 120 k-points): 31 s on 16 vCPUs (Intel Xeon).", "r²SCAN+rVV10 single point (18 atoms, 120 k-points): 24 s on 16 vCPUs (Intel Xeon).", "Together these used 15 vCPU-minutes."]}}